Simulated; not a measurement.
{"formula": "MnC10H8O5S·4H2O", "space_group": "P2_1", "property": "a calculation that gave no result", "of": {"calculation": "magnetocrystalline anisotropy", "settings": {"functional": "r2SCAN", "self-consistent": false}}, "method": {"name": "magnetocrystalline anisotropy, for the crystal as relaxed in r²SCAN+rVV10", "program": "dft"}, "notes": ["The remaining notes are on the crystal's structure and ground state.", "Without a U, the gap in r²SCAN+rVV10 of a compound with moments on an open d shell can be several times too narrow.", "r²SCAN+rVV10 can choose the wrong magnetic order, or give one to a crystal that really has none."], "caution": "The crystal's structure or ground state is in some doubt; see the notes after the results.", "structure": {"cell": {"a": 5.008, "b": 11.23, "c": 11.917, "beta": 95.19}, "sites": [["Mn", "2a", 0.0706, 0.0018, 0.4079], ["H", "2a", 0.0543, 0.3087, 0.8605], ["H", "2a", 0.0779, 0.445, 0.3844], ["H", "2a", 0.1469, 0.5835, 0.404], ["H", "2a", 0.1424, 0.4371, 0.1106], ["H", "2a", 0.2447, 0.8568, 0.9982], ["H", "2a", 0.2518, 0.2152, 0.4132], ["H", "2a", 0.295, 0.8787, 0.8137], ["H", "2a", 0.3683, 0.0382, 0.2277], ["H", "2a", 0.3635, 0.8206, 0.4719], ["H", "2a", 0.4174, 0.2195, 0.7979], ["H", "2a", 0.4117, 0.1258, 0.6779], ["H", "2a", 0.4297, 0.4868, 0.959], ["H", "2a", 0.4833, 0.9243, 0.2897], ["H", "2a", 0.5154, 0.8411, 0.7134], ["H", "2a", 0.5134, 0.1389, 0.4193], ["H", "2a", 0.4583, 0.4296, 0.4783], ["C", "2a", 0.0212, 0.6183, 0.1344], ["C", "2a", 0.0493, 0.7366, 0.1018], ["C", "2a", 0.1067, 0.2588, 0.6648], ["C", "2a", 0.1561, 0.7406, 0.6985], ["C", "2a", 0.1624, 0.5288, 0.0838], ["C", "2a", 0.221, 0.7642, 0.0205], ["C", "2a", 0.2866, 0.1718, 0.7346], ["C", "2a", 0.326, 0.5571, 0.9999], ["C", "2a", 0.3583, 0.6755, 0.9677], ["C", "2a", 0.3776, 0.8039, 0.7702], ["O", "2a", 0.0545, 0.2986, 0.3274], ["O", "2a", 0.1185, 0.7244, 0.3762], ["O", "2a", 0.1373, 0.082, 0.7851], ["O", "2a", 0.1536, 0.5032, 0.44], ["O", "2a", 0.2003, 0.3627, 0.6528], ["O", "2a", 0.1968, 0.635, 0.6658], ["O", "2a", 0.3149, 0.9656, 0.2656], ["O", "2a", 0.3496, 0.1504, 0.4568], ["O", "2a", 0.3601, 0.8959, 0.5123], ["S", "2a", 0.4149, 0.2122, 0.1328]], "relaxed_in": "r²SCAN+rVV10", "starting_structure": "a measured one from the Crystallography Open Database"}, "ground_state": {"method": "r²SCAN+rVV10", "program": "dft", "energy_above_hull_meV_per_atom": 142, "magnetic_order": "antiferromagnetic", "kind_of_order_is_decided_in_this_method": false}, "notes_on_the_results": {"notes": ["The anisotropy is not settled, since second variation comes out unstable, and self-consistent runs alone aren't made for an order of so low a symmetry. The finest k-mesh has 20 points, with a smearing of 0.05 eV. An unstable response may be the method's fault, or the calculated collinear order may be no minimum.", "The remaining notes are on the crystal's structure and ground state.", "Its volume ends 6% smaller than in the measured structure from which it began. The calculation leaves out thermal and zero-point expansion.", "The magnetic order is undecided, since the lowest states are too close to rank with confidence.", "The gap depends on the order: in r²SCAN+rVV10 and on the same k-points, another state, with a net moment of 5.0 μB per formula unit, has a gap that is 0.06 eV narrower."]}, "run_times": {"this_calculation": ["r²SCAN single point with force-theorem magnetic anisotropy, stopped by an error, 2 runs (74 atoms, 20 k-points, spin-polarised): 4.2 to 4.7 min each on 16 vCPUs (AMD EPYC).", "r²SCAN single point with force-theorem magnetic anisotropy, stopped by an error (74 atoms, 20 k-points, spin-polarised): 4.0 min on 32 vCPUs (AMD EPYC).", "r²SCAN single point (74 atoms, 20 k-points, spin-polarised): 87 s on 16 vCPUs (AMD EPYC).", "pymatgen, Ewald sums of magnetic dipoles: 2 s on 4 vCPUs (AMD EPYC).", "Together these used 4.9 vCPU-hours."]}}